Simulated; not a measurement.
{"formula": "GeO2", "space_group": "P3_121", "property": "a dopant's or impurity's charge states, levels and formation energy", "of": {"defect": "interstitial K"}, "series": ["Guests between the atoms in GeO2 (P3_121)", "K between the atoms in different crystals"], "results": {"r²SCAN": {"method": {"name": "r²SCAN supercell at one k-point, searched from several starting structures in PBEsol, corrected for its size, and set against HSE06's band edges, with the energies of the states that are stable or nearly so from a larger supercell of 162 atoms", "program": "VASP 6.6.1 for the supercells and the alignment of the band edges, and our DFT code for the host's permittivities, gap in HSE06 and competing phases, with our own scripts for the search, the relaxations and the size correction", "known_error": "As it's run here, against 10 measured levels of interstitials (all in Si or Ge), this method was 0.08 eV off on average, or 7% of the gap (18% at worst), where guessing mid-gap is 27% off. Any that it didn't find in the gap (2) count as at its edge. That passed our mark. The tests of the method as it's run here weren't blind: the calculation, and our rules for which values count, were refined after results on those cases had been seen, though nothing was fitted to them. Formation energies were checked only for 8 interstitial 3d metals in Si, and were 0.43 eV (16%) from measured ones on average, and mostly too low.", "formation_energies": "They are VASP's, all lowered by 0.06 eV, which is our DFT code's difference from it on single points at a charge of +1, each with its own elements. That is because VASP's PAW files here are lighter. At a charge of 0 the shifted energy still lies about 0.18 eV below our DFT code's."}, "values": {"host_band_gap_in_HSE06_eV": 5.49, "stable_charges": [1, 0], "further_charges_may_be_stable": true, "transition_levels": [{"charges": "+1/0", "above_valence_band_eV": null, "below_conduction_band_eV": null}], "formation_energy_with_fermi_level_at_valence_band_top_eV": {"+1": -2.22, "0": null}, "formation_energy_with_fermi_level_in_mid_gap_eV": 0.52, "growth_for_these_energies": {"favours_the_defect": "most", "chemical_potentials_from_elements_at_0_K_eV": {"K": -2.28}, "in_equilibrium_with": ["elemental Ge", "solid K₄Ge₉O₂₀ from the Materials Project"]}, "unpaired_electrons": {"+1": 0, "0": 1}}, "bader_charges": {"method": "Bader's partition of r²SCAN's density in our DFT code, on VASP's structures and spins, in units of e. They are usually much smaller than formal charges.", "by_the_cell's_charge": {"+1": {"guest": 0.83, "nearest_neighbours": [{"element": "O", "count": 8, "mean_charge": -1.28, "in_the_perfect_crystal": -1.27}]}}}, "second_code": {"method": "Our DFT code repeated the stable states in r²SCAN as single points on VASP's structures and spins, with its own PAW files and its own energies of the elements. It then searched each for a lower electronic state, with the spin free and the atoms held. The structures, the band edges, any change in a larger supercell and any hydrogen-like estimate are taken from the first calculation, so those aren't checked. For a localised carrier only the closed shell at its structure was repeated, since its energy is taken from that.", "formation_energy_from_the_elements_in_mid_gap": {"VASP_eV": -1.7, "dft_eV": -1.76, "difference_as_percent": -3.5}, "search_by_charge": {"+1": "It found no state more than 0.05 eV lower."}}}, "HSE06": {"method": {"name": "HSE06 supercell at one k-point, with the atoms relaxed from where r²SCAN left them after a search in PBEsol, and corrected for its size, with r²SCAN's changes of energy in a larger supercell of 162 atoms", "program": "Our DFT code, after the semilocal runs in VASP 6.6.1, with our own scripts for the search, the relaxations and the size correction", "known_error": "As it's run here, against 9 measured levels of interstitials (all in Si or Ge), this method was 0.13 eV off on average, or 12% of the gap (28% at worst), where guessing mid-gap is 26% off. Any that it didn't find in the gap (2) count as at its edge. That missed our pass mark, since it lacked over a fifth of the levels. It gave no value for 1 more. The tests of the method as it's run here weren't blind: the calculation, and our rules for which values count, were refined after results on those cases had been seen, though nothing was fitted to them."}, "values": {"host_band_gap_eV": 5.59, "stable_charges": [1, 0], "further_charges_may_be_stable": true, "transition_levels": [{"charges": "+1/0", "above_valence_band_eV": null, "below_conduction_band_eV": null}]}}, "DD-RSH-CAM": {"method": {"name": "DD-RSH-CAM supercell at one k-point, with the atoms relaxed from where r²SCAN left them after a search in PBEsol, and corrected for its size, with r²SCAN's changes of energy in a larger supercell of 162 atoms", "program": "Our DFT code, after the semilocal runs in VASP 6.6.1, with our own scripts for the search, the relaxations and the size correction", "known_error": "As it's run here, against 9 measured levels of interstitials (all in Si or Ge), this method was 0.23 eV off on average, or 20% of the gap (54% at worst), and mostly too high, where guessing mid-gap is 26% off. Any that it didn't find in the gap (2) count as at its edge. That missed our pass mark, since it lacked over a fifth of the levels. It gave no value for 1 more. The tests of the method as it's run here weren't blind: the calculation, and our rules for which values count, were refined after results on those cases had been seen, though nothing was fitted to them."}, "values": {"host_band_gap_eV": 8.38, "stable_charges": [1, 0], "further_charges_may_be_stable": true, "transition_levels": [{"charges": "+1/0", "above_valence_band_eV": 8.15, "below_conduction_band_eV": 0.23}], "capture_of_a_carrier": {"charge_before": 0, "captures": "hole", "zero_phonon_line_eV": 8.15, "relaxation_energy_eV": 2.16, "mean_phonon_energy_meV": 65, "huang_rhys_factor": 33.1, "classical_barrier_to_nonradiative_capture_eV": 4.16, "emission_peak_if_radiative_eV": 5.99, "emission_width_at_300_K_eV": 0.96}}}}, "agreement": "The functionals r²SCAN, HSE06 and DD-RSH-CAM agree that this defect can turn positive (a donor level), and that it is stable at a charge of +1 and 0. A level counts here however deep it is, and needn't dope the crystal. Further charges may be stable in each. No level has a value in two of them. Levels that aren't settled in r²SCAN and HSE06 are left out of this comparison, and may differ more. These results aren't independent: the hybrids start from r²SCAN's structures and spins, or from each other's, and try no other charge, and r²SCAN takes HSE06's band edges.", "formation_energy_from_the_elements_in_mid_gap": {"about": "The guest comes from its element at 0 K, and any atom that it replaces returns to its own, so no compound limits their chemical potentials. The Fermi level is in the middle of HSE06's gap, and each method has its own lowest charge there. The elements have r²SCAN's structures and magnetic orders in each method, but for weak moments and moves worth under 0.05 eV, and any change that r²SCAN found in a larger supercell is added in each. Unless it's noted otherwise, the r²SCAN and rev-vdW-DF2 values are VASP's, shifted by our DFT code's difference from it on single points in r²SCAN. The HSE06 value comes from the same code and supercells as its levels, with no dispersion forces. The rev-vdW-DF2 value comes from single points in VASP on r²SCAN's structures and spins, at each charge within 0.5 eV of the lowest in r²SCAN. HSE06's and rev-vdW-DF2's formation energies haven't been checked against measurements.", "r²SCAN": {"program": "VASP, shifted towards our DFT code", "charge": 1, "energy_eV": -1.76}, "HSE06": {"program": "our DFT code", "charge": 1, "energy_eV": -1.36, "by_charge_with_fermi_level_at_valence_band_top_eV": {"+1": -4.15}}, "rev-vdW-DF2": {"program": "VASP, shifted towards our DFT code", "charge": 1, "energy_eV": -1.8}, "agreement": {"on_the_sign": "they agree", "spread_eV": 0.44, "spread_as_percent_of_the_mean_size": 27}}, "explaining_quantities": {"about": "These are for the first supercell, and the charges that came out stable, except those whose energy is only an estimate. Each functional relaxes from the last one's structure, and stops once it's predicted to gain under 8 meV more (16 in r²SCAN, after its first step), so distances may be a few hundredths of an Å off its own minimum, or still the last one's. One k-point can split bonds that should be equal, by as much as 6% for a soft centre in a narrow gap, and so a splitting of that size doesn't show a real distortion. A guest's move off its site may be false too. Orbitals are Kohn–Sham ones at the supercell's one k-point, which misses the band edges, and count from that functional's own valence-band top with no correction for the cell's charge, so they aren't transition levels. The nearest atoms needn't all be bonded.", "host_band_edges_on_r²SCAN's_structure_with_the_mean_potentials_aligned": {"r²SCAN": {"valence_band_top_eV": 0.0, "conduction_band_bottom_eV": 4.24}, "HSE06": {"valence_band_top_eV": -0.88, "conduction_band_bottom_eV": 4.61}}, "host_static_permittivity_in_r²SCAN_principal_values": [5.9, 5.9, 6.0], "r²SCAN": {"moments_and_shares": "within VASP's atomic spheres", "by_charge": {"+1": {"nearest_atoms_Å": {"O": [2.39, 2.39, 2.68, 2.68, 2.68, 2.69, 2.82, 2.82]}, "largest_move_of_a_host_atom_Å": 0.66, "the_cell's_moment_μB": 0, "highest_filled_orbital": {"eV": 0.04, "percent_on_the_guest": 0}, "lowest_empty_orbital": {"eV": 4.42, "percent_on_the_guest": 1}}, "0": {"is_settled": false, "nearest_atoms_Å": {"O": [2.4, 2.44, 2.53, 2.65, 2.72, 2.74, 2.74, 2.82], "Ge": [2.98]}, "largest_move_of_a_host_atom_Å": 0.69, "percent_of_the_trapped_carrier_on_the_guest": 0}}}, "HSE06": {"moments_and_shares": "Hirshfeld's and Voronoi's, in our DFT code", "by_charge": {"+1": {"nearest_atoms_Å": {"O": [2.39, 2.39, 2.66, 2.67, 2.7, 2.7, 2.84, 2.84]}, "largest_move_of_a_host_atom_Å": 0.64, "the_cell's_moment_μB": 0, "highest_filled_orbital": {"eV": -0.04, "percent_on_the_guest": 0}, "lowest_empty_orbital": {"eV": 5.97, "percent_on_the_guest": 0}}}}, "DD-RSH-CAM": {"moments_and_shares": "Hirshfeld's and Voronoi's, in our DFT code", "by_charge": {"+1": {"nearest_atoms_Å": {"O": [2.39, 2.39, 2.64, 2.65, 2.71, 2.72, 2.83, 2.84], "Ge": [2.98, 2.98]}, "largest_move_of_a_host_atom_Å": 0.63, "the_cell's_moment_μB": 0, "highest_filled_orbital": {"eV": -0.06, "percent_on_the_guest": 0}, "lowest_empty_orbital": {"eV": 8.8, "percent_on_the_guest": 1}}, "0": {"nearest_atoms_Å": {"O": [2.4, 2.44, 2.46, 2.68, 2.69, 2.74, 2.8, 2.86], "Ge": [2.94, 2.98]}, "largest_move_of_a_host_atom_Å": 0.66, "the_cell's_moment_μB": 1, "moment_on_the_guest_μB": 0.0, "highest_filled_orbital": {"eV": 5.55, "percent_on_the_guest": 0}, "lowest_empty_orbital": {"eV": 8.67, "percent_on_the_guest": 1}}}}}, "structure": {"host": {"relaxed_in": "r²SCAN", "relaxed_by": "our DFT code", "cell": {"a": 4.988, "c": 5.674}, "sites": [["Ge", "3a", 0.4511, 0, "1/3"], ["O", "6c", 0.093, 0.6968, 0.4232]], "starting_structure": "a measured one from the Crystallography Open Database"}, "defect_in_r²SCAN": {"supercell_vectors_Å": [[-4.988, -8.639, 0.0], [-9.975, 0.0, 0.0], [0.0, 0.0, -11.349]], "the_16_nearest_atoms_from_the_guest_by_charge_Å": {"+1": [["O", -1.99, -1.24, -0.47], ["O", 2.07, 1.1, 0.49], ["O", 1.61, -1.58, 1.44], ["O", 0.94, 1.21, -2.21], ["O", 0.56, -2.21, -1.42], ["O", -1.5, -0.21, 2.22], ["O", -0.86, 2.3, 1.37], ["O", -1.56, 1.91, -1.37], ["Ge", -2.76, -0.63, 1.01], ["Ge", 1.94, 2.08, -0.99], ["Ge", 2.87, -0.39, 1.01], ["Ge", -1.1, -2.69, -0.99], ["Ge", -0.71, 1.4, -2.85], ["Ge", -0.84, 1.32, 2.86], ["O", -1.29, -0.2, -3.31], ["O", 0.83, 1.02, 3.33]], "0, not settled": [["O", 2.1, 1.08, 0.41], ["O", -2.0, -1.24, -0.68], ["O", -1.46, -0.44, 2.02], ["O", 1.65, -1.56, 1.37], ["O", 0.57, -2.18, -1.52], ["O", 0.95, 1.19, -2.28], ["O", -0.91, 2.22, 1.32], ["O", -1.56, 1.87, -1.42], ["Ge", -2.75, -0.73, 0.87], ["Ge", 1.93, 2.07, -1.06], ["Ge", 2.93, -0.39, 0.95], ["Ge", -1.09, -2.68, -1.14], ["Ge", -0.71, 1.39, -2.91], ["Ge", -1.01, 1.25, 2.91], ["O", 0.78, 1.05, 3.24], ["O", -1.29, -0.19, -3.44]]}}}, "notes": {"on all the methods": ["Charges from +1 to −1 were calculated, in a supercell of 72 atoms whose images lie 10.0 Å apart. There, at one mean-value k-point, away from Γ, VASP relaxed 31 defect structures with PBEsol, and then, with r²SCAN, the best at each charge that the defect held. A relaxation stops, often at its first step in the second functional, once it is predicted to gain under 4 meV more in the first or 8 meV in the second (16 after its first step), and that gain is counted. One that runs out of steps may have up to 50 meV left. The size correction (after Kumagai and Oba) uses a static permittivity of 5.9 to 6.0 by axis. Of the structures in PBEsol, 16 began from random places, at a charge of +1. An earlier best structure at each such charge was also relaxed further in PBEsol, towards a tolerance of 0.2 meV. Where PBEsol left other forms near the best there, the lowest few were relaxed in r²SCAN too. That stage found no clearly lower state that is counted.", "Only its likeliest places and some random ones were calculated, so a lower one may have been missed.", "A guest that takes a host atom's site, and leaves that atom between the others, can count as this defect too, but the search often misses such forms. The values aren't compared with those of the two as separate defects, which may cost less.", "Only the nearest neighbours are listed, so longer bonds may be left out.", "Every value leaves out spin–orbit coupling, which in r²SCAN hardly changes the host's gap.", "The host was relaxed with its symmetry kept. On a coarser k-mesh that both codes took, VASP's gap with the supercell's PAW files differs from our DFT code's in HSE06 by −0.032 eV (−0.6%), and in DD-RSH-CAM by −0.039 eV (−0.5%).", "DD-RSH-CAM's share of exact exchange comes from the electronic permittivity in r²SCAN, and wasn't made self-consistent. Fitted to the screening in the random-phase approximation on r²SCAN's bands, its inverse range is 1.37 Å⁻¹.", "The search can still miss a lower structure. In 91 settled defects of a random sample, twelve further random starting structures at each charge that they held lowered the least energy at some Fermi level by over 0.1 eV in 11, in r²SCAN's first supercell. The median of those falls was 0.4 eV (17% of the gap), and the largest 1.9 eV. Counting unstable charges too, 27 of 424 states fell by over 0.1 eV. This record's search had one more round than was tested there, and how often that still misses a structure wasn't measured.", "To scale any error here, 0.1 eV is 1.8% of this crystal's gap in HSE06. The tests and other runs of ours that the methods' notes cite mostly used earlier builds of the programs."], "on r²SCAN": ["Aligned by the mean electrostatic potential, HSE06's valence-band top lies 0.88 eV below r²SCAN's, and its conduction-band bottom 0.37 eV above r²SCAN's, whose gap is 4.24 eV with the supercell's settings. Unless it is said below, a deep level stays put while those edges move, so its depth changes by that edge's shift.", "With r²SCAN, VASP also relaxed the states that are stable or nearly so in a larger supercell, of 162 atoms whose images lie 14.3 Å apart, and corrected them likewise. That changed their energies by −0.06 eV at +1 and +0.07 eV at 0 with the electron trapped. The results include those changes, while the structures are the first cell's. Any other charge takes the change of the nearest one that was repeated without a trapped carrier. Counting from the valence-band top, the first cell alone gave (+1/0) at 5.05 eV. Not all of that is settled. A still larger cell might move (+1/0) by up to as much again, either way.", "It isn't known whether the defect can turn negative.", "At a charge of +1, it has 8 O at 2.39 to 2.82 Å. At a charge of 0 the defect has the localised electron. 35% of its orbital is on one Ge, with 34% in all on two O nearby. The Ge's 4 bonds to O, of 1.76 to 1.78 Å, lengthen by between 0.07 and 0.18 Å. At one O, the angle between its two bonds closes from 126° to 107°.", "From its element at 0 K, whatever else that would form, it costs 2.28 eV less.", "The following capture's numbers are only for information, and aren't settled, since the energy of one of its two charges isn't. At a charge of 0 the defect can capture a hole from the valence-band top, which frees 5.18 eV. The atoms then move, by 4.5 amu^½ Å in mass-weighted distance, and give 1.65 eV to phonons, so the emission peaks at 3.53 eV. That relaxation includes its change of +0.01 eV from the first supercell to the larger one in r²SCAN, since that cell changed the two charges' energies unequally. Of the first supercell's 1.64 eV, 0.28 eV is the correction for the cell's size, mostly for the ions' polarisation beyond it. The motion and its forces are only those within the cell. By the forces that set off that motion, the phonons' mean energy is 63 meV, and so the Huang–Rhys factor is 26. That makes the band 0.76 eV wide at half its height in the cold, and 0.83 eV at 300 K. The two states' parabolas cross 1.9 eV up, which is the classical barrier to capture without light. Any error in HSE06's gap passes into these energies.", "At a charge of 0 the electron is loosely trapped. In our tests such ones came out up to 1.1 eV deeper than in HSE06, so that charge's energy and levels aren't settled.", "These numbers aren't settled, and are only for information. With the Fermi level at the valence-band top, the formation energy came out at 2.96 eV at a charge of 0. A localised carrier's energy is from an orbital of the distorted cell without it, and moves with its band edge from r²SCAN to HSE06. Counted from the valence-band top, the runs put the level (+1/0) at 5.18 eV.", "O₂ is taken as no richer than at 1000 K and 1 bar, and all else is at 0 K. With the Fermi level less than 2.22 eV above the valence-band top its energy is below zero, so it would form until it had pushed the Fermi level back.", "HSE06 often makes so wide a gap too narrow, by a few tenths of an eV or, in the widest, by over 2 eV, so levels may lie further from one edge or both than is given, and one just inside the true gap may be missed. The edges' error also passes into the formation energies of charged states, and of those with a shallow or localised carrier.", "The chemical potentials rest on energies at 0 K in r²SCAN, by our DFT code, of the elements, the host and any competing phases, each relaxed within its symmetry and searched for lower magnetic states in small cells. Those phases were picked from lists of known and predicted crystals by earlier calculations and learned potentials' estimates, so one may have been missed. Unmeasured cells that seem to be only the host with a little of the guest weren't counted.", "By these energies, which may misrank them, this crystal lies at least 57 meV per atom above another form of its formula. Competing phases that are at least four fifths that formula were raised by as much for that part of their atoms, or that difference would count many times over."], "on HSE06": ["Our DFT code then relaxed the perfect cell and two of the defect's structures in HSE06, on the same lattice. The perfect cell's atoms moved by up to 0.06 Å, which gained 0.86 eV, and the defect's structures were given the same moves beforehand. The valence-band top and the gap of 5.58 eV are HSE06's by our DFT code for the crystal's own cell, whose atoms were relaxed likewise, but on a k-mesh and with its symmetry kept. That widened the gap by 0.10 eV.", "At each structure's end our DFT code searched for a lower electronic state, with the net spin free. The atoms were held in that search, so it can miss a state that is lower only once they have moved. For the states that count it found none more than 0.03 eV lower.", "With r²SCAN, VASP also relaxed the states that are stable or nearly so in a larger supercell, of 162 atoms whose images lie 14.3 Å apart, and corrected them likewise. That changed their energies by −0.06 eV at +1 and +0.07 eV at 0. HSE06 wasn't run in that cell, and its energies at those charges are given the same changes. A still larger cell might move a level by up to as much again, either way. Any other charge takes the change of the nearest one that was repeated without a trapped carrier. Where its own electron is spread and not trapped, that state takes the change of the one without it.", "As the Fermi level rises through the gap, the defect's charge goes from +1 to 0. (+1/0) isn't settled: at a charge of 0, the study in r²SCAN, with self-interaction taken out, traps its electron, and the hybrid binds it less than that study does, and by under 0.6 eV if at all, starting from a structure from that study. It isn't known whether the defect can turn negative.", "Counting from the valence-band top, the study from r²SCAN's energies, in HSE06's gap of 5.49 eV on r²SCAN's structure, has (+1/0) at 5.18 eV. That study's energy at a charge of 0 isn't plain r²SCAN's, whose self-interaction tends to spread a carrier. The trapped electron's energy is taken from its orbital, as calculated in the same structure without that carrier. Not all of that study's levels are settled.", "At a charge of +1, it has 8 O at 2.39 to 2.84 Å.", "The defect's own relaxation in HSE06 gained 0.04 eV at +1. With self-interaction taken out, the study in r²SCAN traps an electron 0.31 eV from the conduction-band bottom, at a charge of 0. Methods can differ by half an eV or more on such a carrier, even on one structure.", "These further numbers aren't settled. A state at a charge of 0 isn't counted, since a carrier is bound less than in r²SCAN with its self-interaction taken out. If it is counted, then by HSE06's own states, at +1 and 0, (+1/0) lies 0.38 eV inside the conduction band.", "No starting structure put a second electron into the first one's distortion, so a state with two may lie lower than any here, which would deepen its level or add one.", "HSE06 often makes so wide a gap too narrow, by a few tenths of an eV or, in the widest, by over 2 eV, so levels may lie further from one edge or both than is given, and one just inside the true gap may be missed."], "on DD-RSH-CAM": ["Our DFT code then relaxed the perfect cell and two of the defect's structures in DD-RSH-CAM, on the same lattice. The perfect cell's atoms moved by up to 0.12 Å, which gained 3.44 eV, and the defect's structures were given the same moves beforehand. The valence-band top and the gap of 8.38 eV are DD-RSH-CAM's by our DFT code for the crystal's own cell, whose atoms were relaxed likewise, but on a k-mesh and with its symmetry kept. That widened the gap by 0.43 eV. DD-RSH-CAM's share of exact exchange falls from 100% at short range to 34% at long range, which is the inverse of the crystal's electronic permittivity, and is half way between at 0.3 Å.", "At each structure's end our DFT code searched for a lower electronic state, with the net spin free. The atoms were held in that search, so it can miss a state that is lower only once they have moved. For the states that count it found none more than 0.03 eV lower.", "With r²SCAN, VASP also relaxed the states that are stable or nearly so in a larger supercell, of 162 atoms whose images lie 14.3 Å apart, and corrected them likewise. That changed their energies by −0.06 eV at +1 and +0.07 eV at 0. DD-RSH-CAM wasn't run in that cell, and its energies at those charges are given the same changes. A still larger cell might move a level by up to as much again, either way. Any other charge takes the change of the nearest one that was repeated without a trapped carrier. Where its own electron is spread and not trapped, that state takes the change of the one without it.", "As the Fermi level rises through the gap, the defect's charge goes from +1 to 0. (+1/0) lies 8.15 eV above the valence-band top and 0.23 eV below the conduction-band bottom. No negative state was found to be stable in the gap (but no starting structure put a second electron into the first one's distortion).", "Counting from the valence-band top, the study from r²SCAN's energies, in HSE06's gap of 5.5 eV, has (+1/0) at 5.18 eV. That puts (+1/0) 0.31 eV below HSE06's conduction-band bottom. That study's energy at a charge of 0 isn't plain r²SCAN's, whose self-interaction tends to spread a carrier. The trapped electron's energy is taken from its orbital, as calculated in the same structure without that carrier. Not all of that study's levels are settled.", "At a charge of +1, it has 8 O at 2.39 to 2.84 Å. At a charge of 0, with one unpaired electron and 59% of the atoms' spin on one Ge and one O, it has 8 O at 2.40 to 2.86 Å.", "The defect's own relaxation in DD-RSH-CAM gained 0.15 eV at +1 and 0.15 eV at 0. With self-interaction taken out, the study in r²SCAN traps an electron 0.31 eV from the conduction-band bottom, at a charge of 0. Methods can differ by half an eV or more on such a carrier, even on one structure.", "At a charge of 0 the defect can capture a hole from the valence-band top, which frees 8.15 eV. The atoms then move, by 4.7 amu^½ Å in mass-weighted distance, and give 2.16 eV to phonons, so the emission peaks at 5.99 eV. That relaxation includes its change of +0.01 eV from the first supercell to the larger one in r²SCAN, since that cell changed the two charges' energies unequally. Of the first supercell's 2.15 eV, 0.20 eV is the correction for the cell's size, mostly for the ions' polarisation beyond it. The motion and its forces are only those within the cell. By the forces that set off that motion, the phonons' mean energy is 65 meV, and so the Huang–Rhys factor is 33. That makes the band 0.88 eV wide at half its height in the cold, and 0.96 eV at 300 K. The two states' parabolas cross 4.2 eV up, which is the classical barrier to capture without light. Any error in DD-RSH-CAM's gap passes into these energies. Stiff modes rule the phonons' mean energy, so the Huang–Rhys factor is a lower bound. This hybrid's light, as it's calculated here, wasn't checked against measurement.", "In our tests on oxides of Zn, Cd or main-group metals, DD-RSH-CAM's gap was usually wider than the measured one, in nine of them by 0.7 eV on average. So this gap may be too wide, and levels may lie nearer one edge or both than is given."]}, "run_times": ["HSE06 single point, with a search for lower states, in our DFT code (72 atoms): 205 s on 8 vCPUs (AMD EPYC).", "HSE06 relaxation, with a search for lower states, in our DFT code, 3 runs (72 to 73 atoms): 194 to 1,964 s each on 8 vCPUs (AMD EPYC, Intel Xeon).", "HSE06 band edges of the host in our DFT code (9 atoms): 13 s on 16 vCPUs (AMD EPYC).", "HSE06 relaxation of the host's own cell in our DFT code (9 atoms): 27 s on 8 vCPUs (AMD EPYC).", "HSE06 band edges of the host in our DFT code (9 atoms): 71 s on 8 vCPUs (Intel Xeon).", "DD-RSH-CAM single point, with a search for lower states, in our DFT code, 2 runs (72 to 73 atoms): 171 to 363 s each on 8 vCPUs (AMD EPYC).", "DD-RSH-CAM relaxation, with a search for lower states, in our DFT code, 3 runs (72 to 73 atoms): 320 to 3,105 s each on 8 vCPUs (AMD EPYC, Intel Xeon).", "DD-RSH-CAM band edges of the host in our DFT code (9 atoms): 24 s on 16 vCPUs (AMD EPYC).", "DD-RSH-CAM relaxation of the host's own cell in our DFT code (9 atoms): 123 s on 8 vCPUs (Intel Xeon).", "DD-RSH-CAM band edges of the host in our DFT code (9 atoms): 52 s on 8 vCPUs (Intel Xeon).", "HSE06 single point of a reference in our DFT code (1 atoms): 16 s on 8 vCPUs (AMD EPYC).", "r²SCAN single point, with a search for lower states, in our DFT code, 3 runs (72 to 73 atoms): 39 to 83 s each on 8 vCPUs (AMD EPYC, Intel Xeon).", "r²SCAN single point of a reference in our DFT code (1 atoms): 4 s on 8 vCPUs (AMD EPYC)."]}